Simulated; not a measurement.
{"formula": "BiCrWO6", "space_group": "P4_2nm", "property": "effective masses", "method": {"name": "r²SCAN+U without spin–orbit coupling or phonons, as the bare bands' conductivity masses, averaged over each edge's carriers at 300 K", "program": "The DFT code and BoltzTraP2 26.3.1"}, "notes": ["A carrier's mass is the harmonic mean over directions.", "The distance to the next band is the least at one k-point, among the states within 0.1 eV of the edge.", "Spin–orbit coupling on its heavy atoms can change the masses markedly.", "The moments are held in their order, which a real crystal may have lost at 300 K. Another order, even of nearly the same energy, can halve or double a heavy mass.", "These masses can depend strongly on the U, and with the same U two codes differed by a quarter in one of our tests. Real carriers in such a crystal may hop as small polarons, which are left out.", "The remaining notes are on the crystal's structure and ground state.", "In our tests on oxides, the gap in r²SCAN with a U missed measured ones by 0.5 eV on average, and was about as often too wide as too narrow.", "With spin–orbit coupling a gap in r²SCAN+U is usually too narrow, so it needn't be nearer the real one than the gap without.", "r²SCAN+U can choose the wrong magnetic order, or give one to a crystal that really has none."], "caution": "Some of these results are doubtful; see the notes after them.", "structure": {"cell": {"a": 4.826, "c": 9.546}, "sites": [["Bi", "2a", 0, 0, 0], ["Cr", "2a", 0, 0, 0.3264], ["W", "2a", 0, 0, 0.6625], ["O", "4c", 0.1691, 0.1691, 0.4958], ["O", "4c", 0.2074, 0.2074, 0.7929], ["O", "4c", 0.2154, 0.2154, 0.1778]], "relaxed_in": "r²SCAN+U (U = 1 eV on Cr and 3 eV on W)", "starting_structure": "a calculated one from the Alexandria database"}, "values": {"electron_mass_mₑ": 4.7, "electron_masses_by_direction_mₑ": {"in the ab plane": 3.5, "along c": 15}, "electron_density_of_states_mass_mₑ": 9.8, "effective_density_of_conduction_states_at_300_K_per_cm3": 7.7e+20, "distance_to_the_next_conduction_band_of_its_spin_eV": 0.0, "hole_mass_mₑ": 2.4, "hole_masses_by_direction_mₑ": {"in the ab plane": 1.7, "along c": 9.1}, "hole_density_of_states_mass_mₑ": 9.3, "effective_density_of_valence_states_at_300_K_per_cm3": 7.1e+20, "distance_to_the_next_valence_band_of_its_spin_eV": 0.0}, "ground_state": {"method": "r²SCAN+U", "program": "dft", "energy_above_hull_meV_per_atom": 111, "magnetic_order": "antiferromagnetic"}, "notes_on_the_results": {"notes": ["Two bands of one spin meet at the conduction bottom, to within 5 meV.", "The magnetic cell is twice as large as the crystal's primitive cell. That folds the bands, so the next band can be the same one, brought from another wavevector.", "The interpolation failed our checks on a uniform k-mesh of 147 points, so these masses are from one of 392, with any finer points near the band edges.", "The remaining notes are on the crystal's structure and ground state.", "The ground state's band edges weren't searched for again with spin–orbit coupling, so its gap with that may be too wide."], "on_the_method": {"known_error": "We have no test on magnets or on bands as narrow as its electrons', whose masses depend strongly on the functional and the U, and whose real carriers often hop as small polarons."}}, "run_times": {"this_property": ["r²SCAN+U single point with band energies, 17 runs (36 atoms, 100 k-points, spin-polarised): from 25 s (bands at 2 k-points) to 6.8 min (bands at 320 k-points) on 16 vCPUs (AMD EPYC), summing to 64 min.", "BoltzTraP2, band interpolation and Boltzmann transport, 2 runs (36 atoms, 24 bands): 22 s (501 irreducible k-points) and 93 s (1,452 irreducible k-points) on 4 vCPUs (AMD EPYC).", "Together these used 17 vCPU-hours."]}}